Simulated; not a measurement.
{"series": "Substitutes for Ga, and its vacancy, at the perfect basal screw dislocation (shuffle set) in GaN", "what_changes": "the defect", "about": "These values are gathered from the members' own records, and the series may have further members that aren't given here. A pair of members is compared in the methods that have both. The methods disagree on it if two put it in opposite orders, each by more than any stated margin, and it's otherwise too close to tell if one is within that margin. Signs are counted likewise. A percentage is null where the mean size is within the margin. Agreement between methods doesn't show that they're right.", "quantities": [{"quantity": "the binding energy at the best place found, with the Fermi level at mid-gap unless a note says otherwise, in eV (positive for attraction)", "methods_and_checks": ["Plane-wave PAW DFT, on periodic arrays of dislocations 1 to 4 nm apart. r²SCAN relaxed the structures, and the other methods are single points. This kind of calculation missed its small check against measurements. In Si, r²SCAN binds neutral O 44% and neutral B 90% more strongly than measured, and neutral Au 53% more weakly, though measurements average over sites. A weaker check of sites, mostly against images of nitride alloys, passed with 9 of 10: in eight cases in GaN, AlN and diamond (four from one experiment) r²SCAN puts the solute on the observed side of the core, as its size alone would, and in GaN it picks the dislocation that gathers more Al, but not the one that gathers more Mg. Binding energies in other hosts, and the charge levels, are unchecked."], "members": [{"member": "vacancy", "note": "Its charge is 0 at the core and −1 in the perfect crystal. Its record lists doubts.", "r²SCAN": 2.99, "HSE06": 3.59, "dielectric-dependent r²SCAN hybrid": 3.49}, {"member": "Li", "note": "Its charge is −2 at the core and −2 in the perfect crystal.", "r²SCAN": 0.98, "HSE06": 1.01, "dielectric-dependent r²SCAN hybrid": 1.04}, {"member": "Be", "note": "Its charge is −1 at the core and −1 in the perfect crystal.", "r²SCAN": 0.71, "HSE06": 0.78, "dielectric-dependent r²SCAN hybrid": 0.86}, {"member": "B", "note": "Its record lists doubts.", "r²SCAN": 1.44, "HSE06": 1.49, "dielectric-dependent r²SCAN hybrid": 1.85}, {"member": "Na", "note": "Its charge is −2 at the core and −2 in the perfect crystal.", "r²SCAN": 1.57, "HSE06": 1.57, "dielectric-dependent r²SCAN hybrid": 1.62}, {"member": "Mg", "note": "Its charge is −1 at the core and −1 in the perfect crystal.", "r²SCAN": 0.7, "HSE06": 0.71, "dielectric-dependent r²SCAN hybrid": 0.74}, {"member": "Al", "note": "Its record lists doubts.", "r²SCAN": -0.02, "HSE06": -0.01, "dielectric-dependent r²SCAN hybrid": -0.01}, {"member": "Si", "note": "Its charge is +1 at the core and +1 in the perfect crystal.", "r²SCAN": 0.11, "HSE06": 0.11, "dielectric-dependent r²SCAN hybrid": 0.12}, {"member": "Ca", "note": "Its charge is −1 at the core and −1 in the perfect crystal.", "r²SCAN": 1.77, "HSE06": 1.76, "dielectric-dependent r²SCAN hybrid": 1.84}, {"member": "Sc", "r²SCAN": 1.0, "HSE06": 0.99, "dielectric-dependent r²SCAN hybrid": 1.04}, {"member": "Ti", "note": "Its charge is +1 at the core and +1 in the perfect crystal.", "r²SCAN": 0.57, "HSE06": 0.56, "dielectric-dependent r²SCAN hybrid": 0.58}, {"member": "Cr", "note": "Its charge is 0 at the core and +1 in the perfect crystal.", "r²SCAN": 0.47, "HSE06": 0.66, "dielectric-dependent r²SCAN hybrid": 0.82}, {"member": "Mn", "r²SCAN": 1.27, "HSE06": 1.27, "dielectric-dependent r²SCAN hybrid": 1.29}, {"member": "Fe", "r²SCAN": 0.44, "HSE06": 0.4, "dielectric-dependent r²SCAN hybrid": 0.41}, {"member": "Co", "note": "Its charge is −1 at the core and −1 in the perfect crystal.", "r²SCAN": 0.69, "HSE06": 0.67, "dielectric-dependent r²SCAN hybrid": 0.71}, {"member": "Ni", "note": "Its charge is −1 at the core and 0 in the perfect crystal.", "r²SCAN": 0.6, "HSE06": 0.84, "dielectric-dependent r²SCAN hybrid": 0.93}, {"member": "Cu", "note": "Its charge is −1 at the core and −1 in the perfect crystal.", "r²SCAN": 1.28, "HSE06": 1.2, "dielectric-dependent r²SCAN hybrid": 1.2}, {"member": "Zn", "note": "Its charge is −1 at the core and −1 in the perfect crystal.", "r²SCAN": 0.51, "HSE06": 0.52, "dielectric-dependent r²SCAN hybrid": 0.54}, {"member": "Ge", "note": "Its charge is +1 at the core and +1 in the perfect crystal.", "r²SCAN": 0.1, "HSE06": 0.09, "dielectric-dependent r²SCAN hybrid": 0.1}, {"member": "Y", "r²SCAN": 1.73, "HSE06": 1.72, "dielectric-dependent r²SCAN hybrid": 1.8}, {"member": "Cd", "note": "Its charge is −1 at the core and −1 in the perfect crystal.", "r²SCAN": 1.14, "HSE06": 1.12, "dielectric-dependent r²SCAN hybrid": 1.18}, {"member": "In", "r²SCAN": 0.81, "HSE06": 0.78, "dielectric-dependent r²SCAN hybrid": 0.82}, {"member": "Sn", "note": "Its charge is +1 at the core and +1 in the perfect crystal.", "r²SCAN": 0.55, "HSE06": 0.53, "dielectric-dependent r²SCAN hybrid": 0.55}], "agreement": {"margin": 0.03, "all methods": {"on_each_member's_sign": {"agree": 22, "disagree": 0, "too_close_to_tell": 1}, "on_each_pair's_order": {"agree": 228, "disagree": 12, "too_close_to_tell": 13}}, "HSE06 against r²SCAN": {"on_each_member's_sign": {"agree": 22, "disagree": 0, "too_close_to_tell": 1}, "on_each_pair's_order": {"agree": 234, "disagree": 7, "too_close_to_tell": 12}, "mean_difference": 0.0413, "mean_absolute_difference_as_percent_of_the_mean_size": 6.9, "mean_absolute_difference_in_changes_between_members_as_percent_of_their_mean_size": 15.2}, "dielectric-dependent r²SCAN hybrid against r²SCAN": {"on_each_member's_sign": {"agree": 22, "disagree": 0, "too_close_to_tell": 1}, "on_each_pair's_order": {"agree": 228, "disagree": 12, "too_close_to_tell": 13}, "mean_difference": 0.0917, "mean_absolute_difference_as_percent_of_the_mean_size": 10.9, "mean_absolute_difference_in_changes_between_members_as_percent_of_their_mean_size": 20.0}}}]}